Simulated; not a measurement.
{"material": "amorphous SiO₂/largely crystalline HfO₂ with an oxide layer of 75% Mo and 25% V", "family": "dipole layers between amorphous silica and largely crystalline hafnia", "design": {"dopant": "V", "codopant": "Mo", "share": 75}, "added_cations_1e14_per_cm2": {"Mo": 5.44, "V": 1.81}, "method": "Learned potentials made this structure. NEP89 quenched the two films, and PET-MAD relaxed them, and then, with every mass set to 25 u, melted the middle of the stack at 5000 K, held it at 3200 K for 4.5 ps, cooled it to 1400 K in 9 ps and then to 100 K, and relaxed it. r²SCAN at 500 eV (PAW, Γ point, dipole correction) then relaxed it for up to 12 steps, towards 0.12 eV/Å. Atoms tagged 0 stayed where the potentials put them, and those tagged 2 moved as one body. The undoped stacks' and crystalline oxides' values were calculated beforehand in the DFT code, with the same PAW files. A threshold shift is the vacuum step of a blank, which is the same stack with a layer of HfO₂, less this stack's.", "check_against_measurements": "This method missed its check: for six elements, differences between mean shifts were 0.32 V off, where 0.25 was allowed and predicting no change gives 0.44. That supports a large change's direction, and not its size. The other quantities are unchecked. No measured shift was compared for Mo. No measured shift was compared for V.", "limits": "There is no silicon channel, gate metal or fixed charge, and the layer was put at the interface by hand. The potentials have no explicit long-range electrostatics. PET-MAD's energies favour large dipoles more than r²SCAN's do, so it probably exaggerates differences between layers. The slab's free faces can set its gap. The melt's height is fixed by an assumed volume for each oxide, which the added thickness mostly repeats.", "note": "This is one small glass. Its step scatters from glass to glass by 0.6 to 1.2 V, depending on the layer, so only the mean of many is a prediction. A state's shares are as the DFT code divides it among the atoms, and another division would give other shares.", "zero_of_the_shifts": "The blank only adds HfO₂ to HfO₂, which should shift nothing, yet its vacuum step lies 0.26 ± 0.05 V from that of the stack with no layer, for an unknown cause. So the zero of these shifts is unsure by about that much, and those from the blank were mostly more negative than the measured ones. This layer's mean shift is negative from the blank and positive from the stack with no layer, so the calculation doesn't show which way it moves a threshold.", "threshold_shift_of_all_cells_V": {"mean": -0.216, "standard_error": 0.086, "cells": 121, "mean_from_the_stack_with_no_layer": 0.033}, "r2SCAN": {"vacuum_step_hafnia_less_silica_eV": -0.64, "slab_gap_eV": 1.515, "highest_filled_state_shares": {"O": 0.94, "Si": 0.0, "Hf": 0.06, "Mo": 0.0, "V": 0.0}, "lowest_empty_state_shares": {"O": 0.37, "Si": 0.0, "Hf": 0.02, "Mo": 0.57, "V": 0.04}, "threshold_shift_V": -1.222, "largest_force_left_eV_per_angstrom": 0.087, "dopants": {"Mo": {"effective_coordination_number": 4.54, "oxygen_bond_angstrom": 1.822, "share_of_its_oxygens_on_Si": 0.04, "share_of_its_oxygens_on_Hf": 0.69}, "V": {"effective_coordination_number": 3.78, "oxygen_bond_angstrom": 1.699, "share_of_its_oxygens_on_Si": 0.38, "share_of_its_oxygens_on_Hf": 0.25}}, "Si_O_Si_bridges": 46, "oxygens_on_one_Si": 4, "O_O_bonds": 0}, "structure_from_the_learned_potentials": {"cell_angstrom": [10.5, 10.5, 30.0], "elements": "O O O O Si O Si O O O O O Si O O Si Si Si O Si Si O O O Si O Si O O Si O O O Si O O O O O Si Si O O Si O O O O O Si Si O O O O O O Si Si O Si O O O Si Si O O Si O O Si O Hf Hf O O O O O O O O O O O O Hf O O Hf Hf O O O Hf Hf O O Hf O Hf Hf O Hf Hf Hf Hf O O Hf O Hf O O O O O O O O O O Hf O O O O Hf Hf Hf Hf O O O O Hf O Hf O O Hf O O O O O Mo O O O Mo O Mo O V O Mo Mo O O O O O O O Mo V O O O O O O O", "tags": "0100111100100001010001101111000100100000111011001000101111110001101011012121122222111221122212221112111211211122221211112111212221121222222121111111111111111111111111111111111", "positions_angstrom": [[7.958, 3.794, 7.361], [6.139, 8.545, 9.763], [5.118, 6.359, 5.06], [9.864, 5.05, 5.81], [2.89, 9.756, 9.207], [0.825, 2.818, 9.498], [3.265, 4.616, 10.639], [6.239, 10.326, 11.717], [9.252, 0.925, 7.512], [0.346, 1.408, 5.379], [4.494, 3.799, 11.318], [6.62, 9.999, 7.374], [1.799, 3.466, 8.323], [5.679, 4.941, 7.149], [5.818, 0.955, 5.202], [0.571, 7.858, 11.765], [1.825, 1.175, 6.056], [6.082, 8.753, 11.383], [1.164, 7.209, 6.267], [4.845, 2.131, 5.752], [5.746, 4.946, 5.517], [6.32, 3.578, 9.396], [6.77, 2.42, 11.605], [1.703, 10.051, 6.062], [0.898, 1.334, 10.145], [4.778, 8.078, 12.084], [7.746, 6.36, 11.595], [6.641, 5.213, 11.33], [5.318, 7.782, 7.39], [0.31, 5.913, 6.841], [3.46, 8.271, 5.716], [1.897, 4.506, 11.511], [8.858, 8.914, 8.541], [5.643, 9.071, 8.324], [3.007, 8.855, 10.493], [2.117, 8.838, 8.141], [7.311, 4.863, 5.052], [4.976, 3.59, 5.0], [1.847, 2.175, 7.344], [2.095, 8.552, 6.542], [9.48, 7.5, 9.181], [0.035, 9.261, 12.368], [7.714, 0.656, 9.708], [9.296, 1.217, 5.882], [8.149, 5.864, 13.139], [3.103, 3.989, 9.136], [4.357, 10.012, 8.641], [9.771, 6.56, 7.867], [8.511, 6.622, 10.168], [6.4, 3.652, 7.833], [5.002, 7.804, 5.79], [8.697, 2.614, 5.306], [0.282, 7.838, 10.142], [8.28, 0.032, 5.333], [10.265, 0.273, 9.711], [8.678, 0.675, 12.16], [3.616, 6.211, 10.59], [8.945, 0.036, 8.821], [7.357, 0.936, 11.282], [2.086, 7.552, 12.324], [6.719, 10.214, 5.737], [3.318, 1.574, 5.479], [5.481, 2.404, 7.262], [0.751, 1.301, 11.771], [10.199, 0.346, 12.585], [8.514, 4.124, 5.864], [2.29, 0.674, 9.646], [6.064, 8.851, 5.112], [6.079, 3.746, 10.963], [7.288, 7.875, 11.981], [1.253, 4.799, 7.574], [3.402, 7.604, 11.388], [6.272, 2.392, 23.176], [3.788, 10.158, 17.383], [7.737, 2.39, 24.569], [0.809, 2.223, 16.03], [10.166, 4.178, 21.27], [1.019, 5.893, 23.179], [1.02, 9.397, 23.176], [1.022, 2.396, 23.186], [8.995, 9.406, 22.978], [3.783, 7.646, 24.935], [7.715, 9.361, 18.123], [10.144, 9.172, 19.538], [6.254, 4.218, 17.326], [6.589, 4.138, 24.998], [3.746, 9.407, 22.98], [8.421, 4.093, 17.587], [4.61, 9.668, 19.019], [3.782, 4.144, 24.946], [5.159, 7.641, 23.469], [7.742, 5.889, 24.568], [9.635, 4.158, 11.224], [1.344, 7.645, 24.988], [8.998, 2.393, 22.987], [5.153, 0.643, 23.468], [0.771, 0.419, 19.454], [6.121, 7.472, 17.226], [6.27, 5.746, 15.24], [10.403, 0.646, 23.471], [4.803, 0.605, 21.42], [8.634, 5.917, 20.851], [3.752, 9.481, 20.808], [6.595, 7.64, 24.994], [6.241, 3.946, 19.678], [0.468, 4.4, 15.599], [7.742, 9.394, 24.565], [8.877, 2.308, 20.814], [10.224, 0.585, 21.315], [2.173, 6.134, 19.387], [2.492, 5.893, 24.565], [6.269, 9.392, 23.179], [2.49, 2.394, 24.573], [9.029, 4.144, 24.942], [0.201, 9.031, 15.506], [1.338, 0.642, 24.997], [2.092, 9.07, 19.395], [7.745, 0.645, 20.758], [4.69, 7.656, 21.256], [4.974, 2.482, 19.399], [9.029, 0.642, 24.943], [2.429, 0.804, 20.54], [4.941, 4.26, 21.332], [3.652, 5.909, 20.865], [6.586, 0.643, 24.994], [7.92, 2.772, 18.972], [3.78, 0.646, 24.942], [1.341, 4.146, 25.0], [10.407, 7.645, 23.466], [3.706, 2.34, 20.866], [8.634, 9.407, 20.916], [10.406, 4.142, 23.474], [10.192, 7.646, 21.399], [8.996, 5.895, 22.982], [9.034, 7.646, 24.935], [3.749, 5.89, 22.982], [2.49, 9.397, 24.563], [3.746, 2.398, 22.987], [5.154, 4.139, 23.473], [2.08, 0.73, 17.762], [6.27, 5.888, 23.183], [0.887, 4.29, 19.614], [5.55, 9.872, 16.284], [2.452, 4.054, 20.879], [7.612, 4.064, 21.171], [4.962, 5.64, 19.137], [10.036, 0.446, 17.494], [0.981, 7.61, 19.978], [4.018, 1.59, 16.455], [3.848, 5.934, 16.615], [8.877, 5.197, 15.744], [5.364, 5.856, 17.322], [0.088, 3.986, 13.704], [9.64, 0.997, 15.901], [7.925, 7.822, 15.368], [0.253, 4.761, 12.167], [10.276, 6.1, 19.603], [7.122, 9.107, 16.568], [2.522, 2.474, 16.846], [1.095, 6.298, 15.308], [10.352, 6.511, 12.309], [10.292, 0.748, 14.152], [10.449, 4.344, 17.603], [8.769, 2.522, 16.084], [0.076, 2.35, 19.497], [2.483, 3.919, 15.763], [1.264, 7.885, 16.184], [7.789, 6.176, 14.803], [7.685, 7.657, 20.849], [2.904, 8.671, 16.348], [8.14, 10.414, 15.674], [7.811, 5.414, 18.966], [2.491, 3.29, 18.396], [0.69, 7.595, 17.783], [2.164, 7.565, 21.339]]}, "structure_after_r2SCAN": {"cell_angstrom": [10.5, 10.5, 30.0], "elements": "O O O O Si O Si O O O O O Si O O Si Si Si O Si Si O O O Si O Si O O Si O O O Si O O O O O Si Si O O Si O O O O O Si Si O O O O O O Si Si O Si O O O Si Si O O Si O O Si O Hf Hf O O O O O O O O O O O O Hf O O Hf Hf O O O Hf Hf O O Hf O Hf Hf O Hf Hf Hf Hf O O Hf O Hf O O O O O O O O O O Hf O O O O Hf Hf Hf Hf O O O O Hf O Hf O O Hf O O O O O Mo O O O Mo O Mo O V O Mo Mo O O O O O O O Mo V O O O O O O O", "tags": "0100111100100001010001101111000100100000111011001000101111110001101011012121122222111221122212221112111211211122221211112111212221121222222121111111111111111111111111111111111", "positions_angstrom": [[7.958, 3.794, 7.361], [6.159, 8.549, 9.761], [5.118, 6.359, 5.06], [9.864, 5.05, 5.81], [2.896, 9.75, 9.208], [0.837, 2.81, 9.5], [3.314, 4.608, 10.614], [6.314, 10.285, 11.752], [9.252, 0.925, 7.512], [0.346, 1.408, 5.379], [4.53, 3.785, 11.302], [6.62, 9.999, 7.374], [1.799, 3.466, 8.323], [5.679, 4.941, 7.149], [5.818, 0.955, 5.202], [0.616, 7.816, 11.751], [1.825, 1.175, 6.056], [6.129, 8.724, 11.387], [1.164, 7.209, 6.267], [4.845, 2.131, 5.752], [5.746, 4.946, 5.517], [6.345, 3.571, 9.397], [6.804, 2.387, 11.611], [1.703, 10.051, 6.062], [0.924, 1.322, 10.143], [4.811, 8.069, 12.075], [7.795, 6.316, 11.61], [6.695, 5.166, 11.357], [5.318, 7.782, 7.39], [0.31, 5.913, 6.841], [3.46, 8.271, 5.716], [1.95, 4.487, 11.481], [8.858, 8.914, 8.541], [5.643, 9.071, 8.324], [3.028, 8.838, 10.483], [2.117, 8.838, 8.141], [7.311, 4.863, 5.052], [4.976, 3.59, 5.0], [1.847, 2.175, 7.344], [2.095, 8.552, 6.542], [9.491, 7.496, 9.184], [0.059, 9.212, 12.338], [7.761, 0.643, 9.738], [9.296, 1.217, 5.882], [8.273, 5.806, 13.122], [3.12, 3.984, 9.114], [4.357, 10.012, 8.641], [9.771, 6.56, 7.867], [8.546, 6.595, 10.179], [6.4, 3.652, 7.833], [5.002, 7.804, 5.79], [8.697, 2.614, 5.306], [0.309, 7.806, 10.128], [8.28, 0.032, 5.333], [10.311, 0.253, 9.684], [8.745, 0.668, 12.199], [3.665, 6.202, 10.562], [8.97, 0.032, 8.825], [7.419, 0.909, 11.318], [2.135, 7.533, 12.313], [6.719, 10.214, 5.737], [3.318, 1.574, 5.479], [5.481, 2.404, 7.262], [0.799, 1.263, 11.763], [10.27, 0.299, 12.597], [8.514, 4.124, 5.864], [2.322, 0.677, 9.643], [6.064, 8.851, 5.112], [6.118, 3.712, 10.967], [7.318, 7.824, 11.993], [1.253, 4.799, 7.574], [3.442, 7.59, 11.374], [6.619, 2.152, 23.229], [4.211, 9.971, 17.435], [8.084, 2.149, 24.622], [1.126, 1.996, 16.049], [10.53, 3.961, 21.303], [1.366, 5.652, 23.232], [1.367, 9.156, 23.229], [1.369, 2.155, 23.239], [9.342, 9.165, 23.031], [4.13, 7.406, 24.988], [8.103, 9.104, 18.225], [10.53, 8.917, 19.602], [6.605, 4.008, 17.369], [6.936, 3.897, 25.051], [4.093, 9.166, 23.033], [8.762, 3.886, 17.634], [4.994, 9.472, 19.07], [4.129, 3.904, 24.999], [5.506, 7.4, 23.522], [8.089, 5.649, 24.621], [9.699, 4.05, 11.311], [1.692, 7.404, 25.041], [9.345, 2.153, 23.04], [5.5, 0.402, 23.521], [1.145, 0.182, 19.509], [6.438, 7.265, 17.293], [6.564, 5.557, 15.318], [10.75, 0.405, 23.524], [5.164, 0.368, 21.471], [9.011, 5.692, 20.904], [4.118, 9.241, 20.856], [6.942, 7.4, 25.047], [6.601, 3.722, 19.741], [0.853, 4.215, 15.628], [8.089, 9.153, 24.618], [9.25, 2.076, 20.856], [10.596, 0.345, 21.35], [2.543, 5.904, 19.443], [2.839, 5.652, 24.618], [6.616, 9.151, 23.232], [2.837, 2.153, 24.626], [9.376, 3.904, 24.995], [0.703, 8.903, 15.552], [1.685, 0.402, 25.05], [2.467, 8.867, 19.471], [8.128, 0.416, 20.794], [5.043, 7.417, 21.306], [5.351, 2.254, 19.438], [9.376, 0.401, 24.996], [2.808, 0.6, 20.561], [5.299, 4.016, 21.386], [4.006, 5.675, 20.918], [6.933, 0.402, 25.047], [8.298, 2.564, 19.018], [4.127, 0.405, 24.995], [1.688, 3.906, 25.053], [10.754, 7.405, 23.519], [4.096, 2.101, 20.927], [8.994, 9.166, 20.969], [10.753, 3.901, 23.527], [10.538, 7.392, 21.448], [9.343, 5.655, 23.035], [9.381, 7.406, 24.988], [4.096, 5.65, 23.035], [2.838, 9.156, 24.616], [4.094, 2.157, 23.04], [5.501, 3.898, 23.526], [2.466, 0.521, 17.773], [6.618, 5.648, 23.236], [1.263, 4.071, 19.657], [5.987, 9.705, 16.374], [2.817, 3.804, 20.904], [7.976, 3.826, 21.226], [5.331, 5.42, 19.212], [10.407, 0.233, 17.585], [1.331, 7.388, 20.028], [4.414, 1.404, 16.496], [4.176, 5.674, 16.727], [9.168, 4.901, 15.717], [5.714, 5.637, 17.396], [0.33, 3.916, 13.737], [10.014, 0.806, 15.993], [8.314, 7.529, 15.496], [0.337, 4.7, 12.203], [10.642, 5.881, 19.615], [7.524, 8.872, 16.661], [2.896, 2.241, 16.87], [1.469, 6.11, 15.374], [10.44, 6.45, 12.302], [10.468, 0.632, 14.158], [10.789, 4.126, 17.6], [9.02, 2.227, 16.202], [0.461, 2.129, 19.54], [2.821, 3.651, 15.726], [1.704, 7.702, 16.242], [8.081, 5.94, 14.845], [8.046, 7.419, 20.903], [3.359, 8.445, 16.414], [8.574, 10.096, 15.749], [8.171, 5.193, 19.015], [2.869, 3.103, 18.387], [1.115, 7.427, 17.836], [2.511, 7.339, 21.389]]}, "run_times": ["melt and quench of 2 cells with the learned potential PET-MAD, 64 runs (175 atoms): 3,344 to 6,126 s each on 4 vCPUs (AMD EPYC, Intel Xeon).", "r²SCAN relaxation, 128 runs (175 atoms): 108 to 1,922 s each on 16 vCPUs (AMD EPYC, Intel Xeon).", "HSE06 single point, 3 runs (175 atoms): 608 to 1,364 s each on 16 vCPUs (AMD EPYC, Intel Xeon)."]}